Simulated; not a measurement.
{"material": "amorphous Zn₅₃Sn₃₄W₁₃ oxide", "nominal_atomic_percent": {"O": 61.54, "Sn": 13.08, "W": 5.0, "Zn": 20.38}, "how_its_cells_were_made": "The learned potential PET-MAD-S 1.6 cooled 6 melts of about 100 atoms (starting temperature 2900 to 3900 K) at 64 to 85 K/ps, with its pressure corrected to DFT's, to 45% of their starting temperature, and then to 300 K in a few ps. VASP, in r²SCAN+rVV10 without spin, then relaxed each glass's atoms and volume at 0 K. Springs kept the hot anions from pairing. So fast a quench leaves more disorder than a real glass has, and the composition may really crystallise or unmix.", "cell": "Number 3 of 6. One cell's values scatter about the glass's.", "atoms_in_the_cell": {"O": 61, "Sn": 13, "W": 5, "Zn": 20}, "structure": {"method": "A learned potential's quench, last relaxed in r²SCAN+rVV10 by our DFT code.", "cubic_cell_side_angstrom": 10.843, "positions_angstrom": {"O": [[8.25, 0.88, 4.74], [10.12, 7.58, 7.44], [4.45, 5.36, 2.96], [4.84, 4.16, 5.51], [8.94, 9.41, 9.42], [10.54, 3.94, 0.16], [6.23, 9.99, 9.91], [4.39, 6.09, 7.77], [6.36, 2.02, 10.25], [7.93, 9.52, 3.26], [1.57, 2.03, 9.17], [1.51, 5.76, 2.57], [0.81, 9.93, 8.98], [7.01, 4.32, 3.6], [4.72, 7.29, 4.91], [4.93, 3.64, 1.03], [7.89, 6.76, 9.49], [1.93, 2.96, 1.35], [8.9, 6.14, 1.54], [2.45, 10.68, 2.14], [8.19, 8.84, 5.9], [6.82, 0.12, 7.06], [10.43, 0.76, 3.15], [9.84, 8.78, 1.75], [9.23, 7.13, 3.94], [2.47, 5.47, 0.04], [10.55, 2.3, 6.64], [8.06, 0.21, 0.72], [3.73, 10.68, 8.1], [2.57, 0.65, 4.9], [7.4, 8.21, 0.76], [5.26, 9.75, 1.75], [5.26, 5.84, 10.52], [6.42, 1.33, 2.45], [1.64, 4.52, 8.2], [1.99, 7.25, 8.33], [1.46, 8.68, 0.75], [0.11, 0.79, 0.66], [7.21, 6.06, 6.06], [10.75, 6.65, 10.1], [3.41, 2.45, 7.0], [8.83, 2.54, 1.83], [3.79, 8.42, 9.99], [9.25, 1.74, 9.16], [6.66, 7.14, 2.98], [6.4, 8.22, 8.23], [10.36, 3.89, 3.34], [2.02, 6.39, 5.17], [6.29, 4.35, 8.48], [9.53, 4.88, 8.47], [4.04, 2.42, 3.21], [2.63, 8.92, 6.29], [7.59, 4.19, 10.84], [1.11, 9.1, 3.78], [1.7, 3.42, 5.0], [3.82, 7.76, 2.1], [4.0, 0.6, 0.13], [10.38, 5.45, 5.92], [0.19, 10.48, 6.04], [5.7, 10.0, 4.78], [4.13, 3.34, 9.43]], "Sn": [[5.82, 5.65, 4.51], [0.08, 0.79, 9.48], [5.99, 0.4, 0.66], [0.38, 5.97, 7.89], [0.57, 10.05, 1.97], [0.79, 5.06, 4.36], [8.97, 6.95, 5.93], [8.33, 0.67, 2.64], [3.51, 2.64, 5.04], [0.01, 2.67, 1.75], [3.52, 6.48, 9.53], [9.16, 5.39, 10.42], [3.45, 9.36, 0.91]], "W": [[7.44, 8.57, 9.8], [7.27, 10.31, 5.5], [5.75, 3.82, 10.22], [1.68, 10.0, 5.25], [8.42, 7.84, 2.43]], "Zn": [[5.79, 3.13, 2.76], [1.47, 2.87, 7.15], [1.11, 6.73, 0.9], [9.43, 3.15, 7.84], [1.55, 3.82, 10.11], [8.6, 4.46, 2.64], [2.56, 9.24, 8.46], [10.26, 1.31, 5.11], [10.61, 8.4, 9.3], [4.51, 4.06, 7.47], [3.04, 6.79, 3.56], [8.31, 2.13, 10.77], [5.4, 9.95, 8.1], [6.46, 6.24, 7.92], [3.11, 4.5, 1.78], [3.37, 7.02, 6.38], [3.22, 1.54, 1.71], [5.25, 6.47, 1.51], [5.28, 8.65, 3.4], [3.51, 1.45, 9.06]]}}, "density": {"method": "The volume that VASP's r²SCAN+rVV10 gave after the learned potential's quench.", "known_error": "It was 4% from the measured density (root mean square) in 45 oxide glasses and dense films.", "g_per_cm3": 6.18}, "thermal_conductivity": {"method": "Calculated by the harmonic theory of Allen and Feldman, in r²SCAN+rVV10 without spin, by our plane-wave PAW DFT code. That relaxed the cell's atoms again at its volume, to 0.003 eV/Å, and found its force constants by perturbation theory, at 500 eV and Γ. They were interpolated to 4×4×4 wavevectors, with the long-ranged forces of the Born charges. A mode's diffusivity sums its couplings to the others by the heat flux, and we gave that sum's delta function a Gaussian's standard deviation of 0.99 meV, which is four spacings of the lower half of the modes. The modes have Bose–Einstein statistics, and the structure is frozen at every temperature. Anharmonicity, the long free paths of sound waves, any electrons' heat and a film's interfaces are left out.", "known_error": "It usually reads low, and it failed its check on films. For about 55 bulk oxide glasses at room temperature, it gave a median 0.8 of the measured value, and 0.65 to 1.1 for eight in ten. About a quarter of those were measured as diffusivities, which we multiplied by our own heat capacities. For 19 oxide and nitride films the median was 0.8 too, but that range was 0.5 to 1.6, and it predicted the changes between one laboratory's films no better than assuming none. In–Zn and In–Ga–Zn oxides read 0.45 to 0.75, and no oxide of Hf or Zr could be checked. Other temperatures are nearly unchecked, and the cold values can be much lower still, as Si₃N₄'s was at 100 K.", "at_300_k_w_per_m_k": 0.685, "along_x_y_and_z_at_300_k_w_per_m_k": [0.686, 0.656, 0.713], "by_temperature_w_per_m_k": {"100 K": 0.392, "150 K": 0.511, "200 K": 0.591, "250 K": 0.646, "300 K": 0.685, "400 K": 0.733, "500 K": 0.759, "600 K": 0.775}}, "dielectric_response": {"method": "Perturbation theory in r²SCAN+rVV10 by our DFT code, on a shifted 2×2×2 mesh, with the ions' part from the harmonic modes at Γ. One soft mode can dominate that part in a cell.", "known_error": "These weren't themselves checked against measurements. In 356 oxide cells both constants were a median 2% above those of a method in VASP, whose static constant erred by about 25% against measured oxides. That one was 1.6 to 1.8 times too high for five of nine films with much La or Zr, and only 0.4 to 0.6 of the four highest measured constants, those of Nb₂O₅, SrTa₂O₆, LaLuO₃ and a bismuth borate.", "electronic_dielectric_constant": 4.15, "static_dielectric_constant": 14.8, "mean_born_charges_e": {"O": -2.07, "Sn": 4.05, "W": 5.8, "Zn": 2.22}}, "run_times": ["r²SCAN+rVV10 relaxation, perturbation theory with a field and Allen–Feldman sums in our DFT code (99 atoms): 710 s on 16 vCPUs (AMD EPYC)."]}